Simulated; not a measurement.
{"conductor": "Zr (hcp)", "boundary": "(11-22)[1-100] symmetric tilt boundary", "disorientation_deg": 64, "series": ["The resistance of grain boundaries in Zr (hcp): symmetric tilt about [1-100]", "The resistance of grain boundaries in Zr (hcp): twins by 180° about the boundary's normal", "The resistance of the (11-22)[1-100] symmetric tilt boundary in hcp conductors"], "method": "Landauer transmission at zero bias between two semi-infinite perfect crystals, from plane-wave PAW DFT in our DFT code, in r²SCAN, PBEsol and LAK (the meta-GGA of Lebeda, Aschebrock and Kümmel), all on one structure. The junction's potential comes from a slab of 72 atoms, with about 15 Å or more of each crystal, k-points that span 38 Å or more, a Gaussian smearing of 0.1 eV and no search for lower electronic states. Each crystal's potential comes from a bulk run of its own. The plane waves fade out smoothly around 300 eV in r²SCAN, 300 eV in PBEsol and 570 eV in LAK. The conductance per area, G, is averaged over the electrons' energies at 300 K, with the atoms at rest, and is summed over 583 inequivalent k-points in r²SCAN, which the program refined. With G₁ and G₂ the perfect crystals' ballistic conductances, the specific resistance is 1/G − (1/G₁ + 1/G₂)/2, a formula that takes the arriving electrons' directions to be randomised. 1 fΩ m² is 10⁻¹⁵ Ω m². In r²SCAN, PBEsol and LAK we left out the program's second self-consistent run, at 300 K and on refined k-points.", "structure_found_by": "The clean boundary is flat, ordered and at 0 K. 5,976 trials on interatomic potentials, ranked by the learned potential PET-MAD, proposed its forms. r²SCAN relaxed the best in a periodic bicrystal, whose boundaries are about 14 Å apart, and this is the lowest that ended soundly, or the simplest that ties with it. It was then set between two perfect crystals at r²SCAN's lattice, which were held at the offset of that bicrystal's grains, and r²SCAN relaxed the 19 Å between them again, in a slab with about 7 Å or more of each.", "tests": "On 15 ordered grain boundaries in 11 conductors, 25 Å of each crystal in the slab changed the resistance by at most 0.5%. Relaxing a region about 10 Å thicker around each of those boundaries changed its resistance by at most 2%. As a second code, SIESTA with TBtrans repeated 200 of our smaller ordered boundaries in PBEsol, on the same structures and by the same formula. Of those, 95 had a guest, and 183 were drawn at random. It gave no result on 2 more. Our DFT code's whole resistance differed from SIESTA's by a median 1.3%, and by at most 20%.", "lab_check": "This method missed its lab check. As a share of what measured polycrystals show for each boundary crossed, which is itself uncertain by up to twofold, the median resistance of clean coincidence boundaries was about 90% in Al, 20% in Cu and 20% in Ni. Against less certain measurements it was about 50% in Au and 80% in Mo. Aluminium's coherent twin resisted 9 times as much as in its one measurement, in each of two programs. Earlier studies by this method missed too, as real boundaries in bulk metals resisted more than the calculated ones.", "doubts": ["Some of these results are doubtful; see the notes after them."], "results": {"r²SCAN": {"specific_resistance_fOhm_m2": 3.42, "conductance_per_fOhm_m2": 0.1866, "perfect_crystal's_ballistic_conductance_per_fOhm_m2": 0.515, "percent_of_channels_reflected": 63.8, "program's_estimate_of_the_k_sum's_error_in_the_conductance_percent": 0.7}, "PBEsol": {"specific_resistance_fOhm_m2": 3.08, "conductance_per_fOhm_m2": 0.2042, "perfect_crystal's_ballistic_conductance_per_fOhm_m2": 0.55, "percent_of_channels_reflected": 62.9, "program's_estimate_of_the_k_sum's_error_in_the_conductance_percent": 0.7}, "LAK": {"specific_resistance_fOhm_m2": 3.63, "conductance_per_fOhm_m2": 0.177, "perfect_crystal's_ballistic_conductance_per_fOhm_m2": 0.496, "percent_of_channels_reflected": 64.3, "program's_estimate_of_the_k_sum's_error_in_the_conductance_percent": 0.7}}, "range_across_methods_as_percent_of_their_mean": 16.3, "resistivity_that_one_such_boundary_across_a_line_every_10_nm_would_add_uOhm_cm": {"r²SCAN": 34.2, "PBEsol": 30.8, "LAK": 36.3}, "copper_calculated_likewise": {"boundary": "Σ5 (210)[001] symmetric tilt boundary", "specific_resistance_fOhm_m2": {"r²SCAN": 0.142, "PBEsol": 0.14, "LAK": 0.146}, "this_boundary's_over_that": {"r²SCAN": 24, "PBEsol": 22, "LAK": 25}}, "the_boundary": {"about": "In r²SCAN, for the clean boundary in the periodic bicrystal. A bond joins atoms within 3.9 Å. An atom is disturbed if its neighbours lie, as a root mean square, over a tenth of the shortest bond from their places in either grain. So small an energy is sensitive to the k-points. ", "lattice_constants_A": [3.245, 3.245, 5.154], "energy_J_m2": 0.196, "excess_volume_A3_per_A2": 0.06, "repeat's_area_A2": 34.2, "the_boundary's_plane_is": "a glide plane", "disturbed_atoms_per_nm2": 35.1, "net_bonds_missing_per_nm2": 5.8, "shortest_distances_A": {"bicrystal": {"Zr–Zr": 3.03}, "bulk": {"Zr–Zr": 3.19}}}, "its_electrons": {"method": "r²SCAN", "percent_reflected_at_0.15_eV_below_the_Fermi_level_at_it_and_0.15_eV_above": [61, 64, 65]}, "structure": {"repeat_in_the_plane_A": [[5.6207, 0.0, 0.0], [0.0, 6.0905, 0.0]], "lower_crystal": {"fills_the_heights_below_A": 4.149, "vectors_A": [[5.6207, 0.0, 0.0], [0.0, 6.0905, 0.0], [-2.8103, 0.8645, 1.3731]], "atoms_A": [["Zr", 3.279, -1.09, 7.582], ["Zr", 5.152, 1.09, 6.209]]}, "atoms_between_A": [["Zr", 3.284, 3.252, 4.822], ["Zr", 2.337, 0.207, 4.822], ["Zr", 0.449, 4.113, 6.201], ["Zr", 5.171, 1.068, 6.201], ["Zr", 2.378, 1.945, 7.577], ["Zr", 3.243, 4.99, 7.577], ["Zr", 0.511, 5.909, 8.965], ["Zr", 5.109, 2.864, 8.965], ["Zr", 2.361, 3.513, 10.299], ["Zr", 3.259, 0.467, 10.299], ["Zr", 0.163, 1.65, 11.708], ["Zr", 5.458, 4.695, 11.708], ["Zr", 2.271, 0.074, 13.216], ["Zr", 3.35, 3.12, 13.216], ["Zr", 5.081, 0.074, 14.367], ["Zr", 0.539, 3.12, 14.367], ["Zr", 2.648, 4.695, 15.875], ["Zr", 2.973, 1.65, 15.875], ["Zr", 5.172, 3.513, 17.283], ["Zr", 0.449, 0.467, 17.283], ["Zr", 3.322, 5.909, 18.617], ["Zr", 2.299, 2.864, 18.617], ["Zr", 0.432, 4.99, 20.005], ["Zr", 5.188, 1.945, 20.005], ["Zr", 2.361, 1.068, 21.382], ["Zr", 3.26, 4.113, 21.382], ["Zr", 5.147, 0.207, 22.76], ["Zr", 0.473, 3.252, 22.76]], "upper_crystal": {"fills_the_heights_above_A": 23.433, "vectors_A": [[-5.6207, 0.0, 0.0], [0.0, -6.0905, 0.0], [2.8103, -0.8645, 1.3731]], "atoms_A": [["Zr", 2.342, 7.181, 21.373], ["Zr", 0.468, 5.0, 20.0]]}}, "notes_on_the_results": {"doubts": ["A lower candidate was set aside, since its grains had distorted to their middles or its relaxation hadn't ended."]}, "run_times": ["r²SCAN relaxation between two leads, in our DFT code (48 atoms): 150 s on 16 vCPUs (Intel Xeon).", "r²SCAN transmission in our DFT code (72 atoms): 815 s on 16 vCPUs (AMD EPYC).", "PBEsol transmission in our DFT code (72 atoms): 997 s on 16 vCPUs (Intel Xeon).", "LAK transmission in our DFT code (72 atoms): 961 s on 16 vCPUs (Intel Xeon)."]}